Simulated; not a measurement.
{"formula": "TiV2Pt", "space_group": "P4_2/mmc", "property": "relaxed structure and formation energy", "method": {"name": "r²SCAN", "program": "our DFT code", "known_error": "On magnetic metals in our tests, it missed measured formation enthalpies by 0.08 eV per atom and volumes by 2% on average. Its competing phases and elements may have used any of our builds. Put on one zero, their energies agreed within 0.13 meV per atom in nine of ten, but about one magnetic run in fifty ended in another state."}, "notes": ["A learned potential took the relaxation's first steps, and DFT finished it. No distortion of lower symmetry was looked for, except any that an order of spins or orbitals brings, so the crystal may be unstable against one.", "The values with spin–orbit coupling rest on a further run, with no atom moved and the spins started along c. All the others leave it out. In our tests on six compounds, our DFT code and VASP differed by 0.01 eV per atom on average in the coupling's effect on the formation energy.", "The hull is built from a list of measured and predicted phases of these elements, in the same method. Most of those were relaxed by a learned potential and then loosely by DFT, which in a few left the potential's cell as it was.", "In our tests the cohesive energies of 22 transition metals missed by 0.4 eV per atom on average, and a compound carries its elements' errors in proportion.", "The states at the Fermi level are averaged over about 0.1 eV.", "The formation energy is relative to ω-Ti (lower in r²SCAN than its usual form), bcc V and fcc Pt."], "caution": "Some of these results are doubtful; see the notes after them.", "structure": {"cell": {"a": 4.852, "c": 4.888}, "sites": [["Ti", "2e", 0, 0, 0.25], ["V", "4k", 0.2508, 0.5, 0.5], ["Pt", "2c", 0, 0.5, 0]], "relaxed_in": "r²SCAN", "before_relaxation": {"source": "a calculated one from the Open Quantum Materials Database", "space_group": "P4_2/mmc", "cell": {"a": 4.847, "c": 4.861}, "sites": [["Ti", "2e", 0, 0, 0.25], ["V", "4k", 0.2509, 0.5, 0.5], ["Pt", "2c", 0, 0.5, 0]]}}, "values": {"formation_energy_eV_per_atom": -0.563, "energy_above_hull_meV_per_atom": 16, "cohesive_energy_eV_per_atom": 5.49, "band_gap_eV": 0.0, "states_at_fermi_level_per_eV_per_atom": 0.73, "unenhanced_sommerfeld_coefficient_mJ_per_K2_per_mol_of_atoms": 1.71, "density_g_per_cm3": 9.95, "volume_Å3_per_atom": 14.38, "magnetic_order": "antiferromagnetic", "kind_of_order_is_decided_in_this_method": true, "net_moment_μB_per_formula_unit": 0.0, "formation_energy_with_spin_orbit_eV_per_atom": -0.573, "band_gap_with_spin_orbit_eV": 0.0, "states_at_fermi_level_with_spin_orbit_per_eV_per_atom": 0.74, "dimensions_of_bonding": 3, "is_polar": false, "nearest_neighbours_Å": {"V–V": 2.42, "Ti–Ti": 2.44, "V–Pt": 2.71}, "neighbours": {"Ti": "2 Ti at 2.44 Å (180° apart), 4 Pt at 2.72 Å and 8 V at 2.98 Å", "V": "6 V (1 at 2.42, 1 at 2.43 and 4 at 2.98 Å), 4 Pt (2 at 2.71 and 2 at 2.73 Å) and 4 Ti at 2.98 Å", "Pt": "8 V (4 at 2.71 and 4 at 2.73 Å) and 4 Ti at 2.72 Å [icosahedron]"}, "lowest_mixture_of_other_formulas": [{"formula": "V13Pt3", "space_group": "Fm-3", "share_of_atoms": 0.5, "formation_energy_eV_per_atom": -0.419, "structure_is_from": "our own calculations"}, {"formula": "Ti5Pt3", "space_group": "P-4m2", "share_of_atoms": 0.25, "formation_energy_eV_per_atom": -0.866, "structure_is_by_analogy": true}, {"formula": "Ti3V3Pt2", "space_group": "R32", "share_of_atoms": 0.25, "formation_energy_eV_per_atom": -0.61, "structure_is_from": "OQMD"}], "energy_above_that_mixture_meV_per_atom": 16}, "notes_on_the_results": {"notes": ["Another structure of this formula, one from OQMD in space group Ama2, lies 8 meV per atom below the crystal. That structure has a formation energy of −0.571 eV per atom and 14.3 Å³ per atom, and is listed with 8 atoms in its primitive cell. On its own mesh of k-points, that structure's gap is zero in r²SCAN.", "DFT often gives a metal weak moments that the real one lacks, so this one's may not be real."]}, "run_times": {"relaxation_and_ground_state": ["The learned potential PET-OMat, first guess at the structure, which DFT may not use (8 atoms): 8 s on 4 vCPUs (AMD EPYC).", "Our DFT code, r²SCAN single point, 15 runs: from 7 s (8 atoms, 250 k-points, light settings) to 48 s (16 atoms, 144 k-points, spin-polarised, light settings) on 4 vCPUs (AMD EPYC), summing to 5.8 min.", "Our DFT code, r²SCAN single point, 2 runs (spin-polarised): 14 s (16 atoms, 144 k-points, light settings) and 18 s (8 atoms, 686 k-points) on 16 vCPUs (AMD EPYC).", "Our DFT code, r²SCAN relaxation, 2 runs (8 atoms, 320 k-points): 14 s (5 steps) and 15 s (6 steps) on 4 vCPUs (AMD EPYC).", "Our DFT code, r²SCAN relaxation (8 atoms, 320 k-points, spin-polarised, 5 steps): 25 s on 16 vCPUs (AMD EPYC).", "Our DFT code, r²SCAN single point with band energies (8 atoms, 686 k-points, bands at 325 k-points, spin-polarised): 36 s on 16 vCPUs (AMD EPYC).", "Our DFT code, r²SCAN single point with density of states (8 atoms, 216 k-points, 1,728-point k-mesh for the density of states, spin-polarised): 22 s on 16 vCPUs (AMD EPYC).", "Our DFT code, r²SCAN+SOC single point with density of states (8 atoms, 216 k-points, 1,728-point k-mesh for the density of states): 69 s on 16 vCPUs (AMD EPYC).", "Together these used 75 vCPU-minutes."]}}